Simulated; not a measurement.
{"formula": "Li2ZrF6", "space_group": "P-31m", "property": "the electronic and static permittivities, Born charges and optical vibrations at Γ", "method": {"name": "the dielectric response, starting from the crystal as relaxed in r²SCAN+D3", "program": "our DFT code", "run_in": "r²SCAN+D3", "as_run": ["Our DFT code calculated the response to a field and the vibrations at Γ by perturbation theory in r²SCAN+D3, for the relaxed crystal."], "by_quantity": ["birefringence: r²SCAN+D3, of the electrons alone, at long wavelengths; in size", "refractive index: r²SCAN+D3, of the electrons alone, at long wavelengths"], "in_general": "Perturbation theory gives the electronic permittivity and, except in most magnets, the Born charges. Where it can't take the ground state's functional, another stands in. Harmonic vibrations give the ions' part. Against measurements, r²SCAN's electronic permittivity was typically 5% off (HSE06's 2%), at worst 31% high or 66% low, and the top frequency 3%. Across 120 crystals, r²SCAN's static permittivity was typically 4% off below 20, and 21% above. Our DFT code gives the electrons' response and force constants. A repeat uses VASP. Our own scripts take slopes where runs give only forces or Berry phases, impose symmetry and sum rules, find the modes, and apply Gonze and Lee's formulas."}, "notes": ["Our DFT code calculated the response to a field and the vibrations at Γ by perturbation theory in r²SCAN+D3, for the relaxed crystal."], "values": {"electronic_permittivity": 2.28, "static_permittivity": 8.9, "refractive_index": 1.509, "birefringence": 0.008, "lowest_optical_vibration_at_Γ_in_cm⁻¹": 163, "highest_vibration_at_Γ_without_the_longitudinal_shift_in_cm⁻¹": 584, "highest_vibration_at_Γ_with_the_longitudinal_shift_in_cm⁻¹": 642}, "structure": {"cell": {"a": 4.924, "c": 4.626}, "sites": [["Li", "2c", "1/3", "2/3", 0], ["Zr", "1b", 0, 0, 0.5], ["F", "6k", 0.3319, 0, 0.2428]], "relaxed_in": "r²SCAN+D3", "starting_structure": "a measured one from the Crystallography Open Database"}, "notes_on_the_results": {"notes": ["Electronic permittivity ε∞, with the ions held: 2.27 in the plane of a and b and 2.30 along c, with a mean of 2.28. Well below the gap and above the vibrations, the mean gives a refractive index of 1.509, and the birefringence is 0.008, with the higher index for a field along c.", "Born charges in e, as means over directions: Li +1.19, Zr +4.58, F −1.16 (principal values −1.94, −0.79 and −0.75).", "Static permittivity, with the ions free and the cell held: 8.16 in the plane of a and b and 10.3 along c, with a mean of 8.88. Of the 6.60 that the ions add to the mean, 1.70 comes from the vibration at 335 cm⁻¹ (kinetic energy 90% Li), 1.47 from that at 163 cm⁻¹ (70% F and 29% Zr) and 1.46 from that at 174 cm⁻¹ (76% F and 24% Zr). The polar vibrations' mean frequency, weighted by what each adds and taken over inverse squares, is 223 cm⁻¹.", "Optical vibrations at Γ, without the longitudinal shift, in cm⁻¹: 163*, 170 (×2), 174* (×2), 212, 243* (×2), 253 (×2), 278, 301, 302, 335* (×2), 357*, 404 (×2), 455* (×2), 486 (×2), 498*, 584. Those marked * are infrared-active. The lowest one's kinetic energy is 70% F and 29% Zr, and the highest one's 100% F. With the field that a long polar wave brings, the highest frequency in any direction is 642 cm⁻¹, and that vibration's kinetic energy is 58% F, 23% Zr and 19% Li."]}, "run_times": {"this_calculation": ["Our DFT code, r²SCAN+D3 DFPT Γ-point phonons, permittivity and Born charges with their ground state (9 atoms, 5×5×5 k-mesh, 5×5×5 k-mesh for the density and further k-points of its own for the field's response): 15 s on 16 vCPUs (AMD EPYC)."]}}